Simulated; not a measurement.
{"formula": "KSn2I5", "space_group": "I4/mcm", "property": "infrared spectrum", "method": {"name": "r²SCAN+rVV10, from the harmonic vibrations at Γ and the Born charges, with the response to a field in r²SCAN", "program": "dft", "known_error": "In our tests of r²SCAN on 200 measured infrared and Raman lines of 41 crystals, half of the frequencies were within 1.6% and nine in ten within 7%, soft ones worst, but no intensity was compared with a measurement."}, "notes": ["By symmetry, the optical modes are 3A1g + 2B1g + 3B2g + 5Eg, seen in Raman spectra alone; 4A2u + 7Eu, seen in infrared spectra alone; and 2A1u + 3A2g + 3B1u + B2u, seen in neither.", "Only a few kinds of bond are examined in naming a mode's motion, so it may also stretch others.", "The lines are at their harmonic, transverse frequencies, and a negative one is imaginary. Stability away from Γ wasn't calculated. Intensities are areas, averaged over directions and for a mole of the formula as it's written. A relative one has the largest as 100, and is null where symmetry forbids the line. Brackets give the direction of the field that is absorbed. Only the main shares of the kinetic energy are given.", "The values leave out spin–orbit coupling.", "The remaining notes are on the crystal's structure and ground state.", "The gap of a halide in r²SCAN+rVV10 is typically 25 to 35% too narrow, by our tests.", "With spin–orbit coupling a gap in r²SCAN+rVV10 is usually too narrow, so it needn't be nearer the real one than the gap without."], "caution": "Some of these results are doubtful; see the notes after them.", "structure": {"cell": {"a": 8.832, "c": 15.467}, "sites": [["K", "4a", 0, 0, 0.25], ["Sn", "8h", 0.1759, 0.6759, 0], ["I", "4c", 0, 0, 0], ["I", "16l", 0.1588, 0.6588, 0.3603]], "relaxed_in": "r²SCAN+rVV10", "starting_structure": "a calculated one from the Materials Project"}, "values": {"infrared_active_lines": 11, "strongest_line_cm-1": null, "as_calculated_for_the_unstable_structure": {"strongest_line_cm-1": null, "its_intensity_km_per_mol": null, "total_intensity_km_per_mol": 1310, "highest_polar_longitudinal_frequency_cm-1": 150, "lines": [{"frequency_cm-1": -31, "symmetry": "Eu (⊥ c)", "relative_intensity": 100, "raman_active": false, "kinetic_energy": "Sn 74%, I 26%", "motion": "stretches Sn–I"}, {"frequency_cm-1": 23, "symmetry": "A1u", "relative_intensity": null, "raman_active": false, "kinetic_energy": "I 100%"}, {"frequency_cm-1": 28, "symmetry": "B1u", "relative_intensity": null, "raman_active": false, "kinetic_energy": "Sn 59%, I 41%"}, {"frequency_cm-1": 34, "symmetry": "Eu (⊥ c)", "relative_intensity": 0, "raman_active": false, "kinetic_energy": "I 61%, Sn 36%"}, {"frequency_cm-1": 38, "symmetry": "Eg", "relative_intensity": null, "raman_active": true, "kinetic_energy": "Sn 59%, I 36%"}, {"frequency_cm-1": 48, "symmetry": "A2g", "relative_intensity": null, "raman_active": false, "kinetic_energy": "I 70%, K 16%"}, {"frequency_cm-1": 49, "symmetry": "B1g", "relative_intensity": null, "raman_active": true, "kinetic_energy": "Sn 95%", "motion": "stretches Sn–I"}, {"frequency_cm-1": 49, "symmetry": "B1u", "relative_intensity": null, "raman_active": false, "kinetic_energy": "I 80%, Sn 20%"}, {"frequency_cm-1": 51, "symmetry": "A1g", "relative_intensity": null, "raman_active": true, "kinetic_energy": "Sn 64%, I 36%"}, {"frequency_cm-1": 52, "symmetry": "Eg", "relative_intensity": null, "raman_active": true, "kinetic_energy": "I 91%"}, {"frequency_cm-1": 53, "symmetry": "Eu (⊥ c)", "relative_intensity": 2, "raman_active": false, "kinetic_energy": "I 85%"}, {"frequency_cm-1": 54, "symmetry": "A2u (∥ c)", "relative_intensity": 1, "raman_active": false, "kinetic_energy": "I 99%"}, {"frequency_cm-1": 57, "symmetry": "B2u", "relative_intensity": null, "raman_active": false, "kinetic_energy": "I 100%"}, {"frequency_cm-1": 59, "symmetry": "Eg", "relative_intensity": null, "raman_active": true, "kinetic_energy": "I 99%"}, {"frequency_cm-1": 60, "symmetry": "B1g", "relative_intensity": null, "raman_active": true, "kinetic_energy": "I 95%"}, {"frequency_cm-1": 64, "symmetry": "B2g", "relative_intensity": null, "raman_active": true, "kinetic_energy": "I 57%, Sn 43%"}, {"frequency_cm-1": 66, "symmetry": "A2u (∥ c)", "relative_intensity": 5, "raman_active": false, "kinetic_energy": "I 77%, Sn 21%"}, {"frequency_cm-1": 70, "symmetry": "A1g", "relative_intensity": null, "raman_active": true, "kinetic_energy": "I 88%"}, {"frequency_cm-1": 71, "symmetry": "B2g", "relative_intensity": null, "raman_active": true, "kinetic_energy": "I 99%"}, {"frequency_cm-1": 75, "symmetry": "A2u (∥ c)", "relative_intensity": 12, "raman_active": false, "kinetic_energy": "K 89%"}, {"frequency_cm-1": 75, "symmetry": "Eu (⊥ c)", "relative_intensity": 17, "raman_active": false, "kinetic_energy": "K 50%, I 43%"}, {"frequency_cm-1": 77, "symmetry": "A2g", "relative_intensity": null, "raman_active": false, "kinetic_energy": "K 74%, I 24%"}, {"frequency_cm-1": 81, "symmetry": "A1u", "relative_intensity": null, "raman_active": false, "kinetic_energy": "I 100%"}, {"frequency_cm-1": 81, "symmetry": "Eu (⊥ c)", "relative_intensity": 0, "raman_active": false, "kinetic_energy": "I 64%, K 30%"}, {"frequency_cm-1": 83, "symmetry": "Eg", "relative_intensity": null, "raman_active": true, "kinetic_energy": "K 80%, I 20%"}, {"frequency_cm-1": 98, "symmetry": "A2g", "relative_intensity": null, "raman_active": false, "kinetic_energy": "Sn 83%", "motion": "stretches Sn–I"}, {"frequency_cm-1": 98, "symmetry": "Eu (⊥ c)", "relative_intensity": 6, "raman_active": false, "kinetic_energy": "I 82%", "motion": "stretches Sn–I"}, {"frequency_cm-1": 106, "symmetry": "B1u", "relative_intensity": null, "raman_active": false, "kinetic_energy": "I 80%, Sn 20%", "motion": "stretches Sn–I"}, {"frequency_cm-1": 114, "symmetry": "Eg", "relative_intensity": null, "raman_active": true, "kinetic_energy": "I 54%, Sn 40%", "motion": "stretches Sn–I"}, {"frequency_cm-1": 116, "symmetry": "A1g", "relative_intensity": null, "raman_active": true, "kinetic_energy": "I 76%, Sn 24%", "motion": "stretches Sn–I"}, {"frequency_cm-1": 119, "symmetry": "Eu (⊥ c)", "relative_intensity": 17, "raman_active": false, "kinetic_energy": "I 71%, Sn 29%", "motion": "stretches Sn–I"}, {"frequency_cm-1": 134, "symmetry": "A2u (∥ c)", "relative_intensity": 13, "raman_active": false, "kinetic_energy": "Sn 53%, I 44%", "motion": "stretches Sn–I"}, {"frequency_cm-1": 141, "symmetry": "B2g", "relative_intensity": null, "raman_active": true, "kinetic_energy": "Sn 56%, I 44%", "motion": "stretches Sn–I"}]}}, "ground_state": {"method": "r²SCAN+rVV10", "program": "dft", "energy_above_hull_meV_per_atom": 4, "magnetic_order": "none"}, "notes_on_the_results": {"notes": ["The mode at 31i cm⁻¹ would give the strongest line if its frequency were real. No line or strength counts as a value, since the structure is unstable.", "The Born charges, as means over directions and each element's atoms, are 1.44 for K, 3.69 for Sn and −1.76 for I. A line's dipole needn't follow from the mean Born charges, since their principal values run from 2.33 to 4.82 for Sn and from −3.41 to −0.43 for I.", "An imaginary frequency means that in r²SCAN+rVV10 the crystal would distort along that vibration. Moving the atoms along the vibration at 31i cm⁻¹ would lower the space group to Ima2 or Fmm2, or further, depending on how its components are combined."]}, "run_times": {"this_property": ["r²SCAN+rVV10 finite-difference Γ-point phonons with their ground state (16 atoms, 3×3×3 k-mesh): 72 s on 16 vCPUs (AMD EPYC).", "r²SCAN DFPT permittivity and Born charges with their ground state (16 atoms, 3×3×3 k-mesh, 4×4×4 k-mesh for the density and further k-points of its own for the field's response): 57 s on 16 vCPUs (AMD EPYC).", "Together these used 34 vCPU-minutes."]}}